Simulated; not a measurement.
{"formula": "InAl3As4", "space_group": "P-43m", "property": "point defect", "of": {"defect": "As vacancy"}, "method": {"name": "DD-RSH-CAM supercell at one k-point, with the atoms relaxed from where r²SCAN left them after a search in PBEsol, and corrected for its size, with r²SCAN's changes of energy in a larger supercell of 96 atoms", "program": "VASP 6.6.1, with our DFT code for the band gap and the permittivities, and pydefect 0.10.1 for the correction", "known_error": "Seven anion vacancies' levels were 0.2 eV from measured ones on average; those tests had no larger supercell and no relaxation in the hybrid."}, "notes": ["Only the nearest neighbours are listed, so longer bonds may be left out.", "The remaining notes are on the crystal's structure and ground state.", "The gap in r²SCAN is typically 20 to 30% too narrow, by our tests."], "caution": "Some of these results are doubtful; see the notes after them.", "structure": {"cell": {"a": 5.78}, "sites": [["In", "1a", 0, 0, 0], ["Al", "3c", 0, 0.5, 0.5], ["As", "4e", 0.2606, 0.2606, 0.2606]], "relaxed_in": "r²SCAN", "starting_structure": "an ordered model of a disordered alloy, made by putting other elements into a structure from the Materials Project or the Crystallography Open Database and relaxing it with the learned potential PET-OMat"}, "values": {"host_band_gap_eV": 2.29, "stable_charges": [3, 1, 0, -1, -2, -3], "transition_levels": [{"charges": "+3/+1", "above_valence_band_eV": 0.34, "below_conduction_band_eV": 1.95}, {"charges": "+1/0", "above_valence_band_eV": 1.39, "below_conduction_band_eV": 0.9}, {"charges": "0/-1", "above_valence_band_eV": 1.44, "below_conduction_band_eV": 0.85}, {"charges": "-1/-2", "above_valence_band_eV": 1.93, "below_conduction_band_eV": 0.35}, {"charges": "-2/-3", "above_valence_band_eV": 2.06, "below_conduction_band_eV": 0.23}], "capture_of_a_carrier": {"charge_before": 0, "captures": "hole", "zero_phonon_line_eV": 1.39, "relaxation_energy_eV": 0.4, "mean_phonon_energy_meV": 22, "huang_rhys_factor": 17.9, "classical_barrier_to_nonradiative_capture_eV": 0.62, "emission_peak_if_radiative_eV": 0.99, "emission_width_at_300_K_eV": 0.35}}, "ground_state": {"method": "r²SCAN", "program": "our DFT code", "energy_above_hull_meV_per_atom": 11, "magnetic_order": "none"}, "notes_on_the_results": {"notes": ["Charges from +3 to −3 were calculated, in a supercell of 48 atoms whose images lie 10.0 Å apart. There, at one mean-value k-point, away from Γ, VASP relaxed 20 defect structures with PBEsol, and then, with r²SCAN, the best at each charge that the defect held. A relaxation stops, often at its first step in the second functional, once it is predicted to gain under 4 meV more in the first or 8 meV in the second, and that gain is counted. One that runs out of steps may have up to 50 meV left. The size correction (after Kumagai and Oba) uses a static permittivity of 11.2.", "VASP then relaxed the perfect cell and seven of the defect's structures in DD-RSH-CAM, on the same lattice. The perfect cell's atoms hardly moved. The valence-band top is the perfect cell's highest level, moved by r²SCAN's step from its k-point to the true top, and the gap of 2.3 eV is DD-RSH-CAM's by our DFT code. DD-RSH-CAM's share of exact exchange falls from 100% at short range to 11% at long range, which is the inverse of the crystal's electronic permittivity, and is half way between at 0.4 Å.", "With r²SCAN, VASP also relaxed the states that are stable or nearly so in a larger supercell, of 96 atoms whose images lie 14.2 Å apart, and corrected them likewise. That changed their energies by −0.04 eV at +3, −0.04 eV at +2, −0.06 eV at +1, −0.04 eV at 0, +0.08 eV at −1, −0.03 eV at −2 and +0.08 eV at −3. DD-RSH-CAM wasn't run in that cell, and its energies at those charges are given the same changes. A still larger cell might move a level by up to as much again, either way.", "As the Fermi level rises through the gap, the defect's charge goes from +3 to +1, then 0, then −1, then −2, then −3. (+3/+1) lies 0.34 eV above the valence-band top and 1.95 eV below the conduction-band bottom. It takes more than one electron at once (negative U), and there the charge +2 lies 0.17 eV higher. (+1/0) lies 1.39 eV above the valence-band top and 0.90 eV below the conduction-band bottom. (0/−1) lies 1.44 eV above the valence-band top and 0.85 eV below the conduction-band bottom. (−1/−2) lies 1.93 eV above the valence-band top and 0.35 eV below the conduction-band bottom. (−2/−3) lies 2.06 eV above the valence-band top and 0.23 eV below the conduction-band bottom.", "Counting from the valence-band top, the study from r²SCAN's energies, in HSE06's gap of 2.2 eV, has (+3/+1) at 0.14 eV; (+1/0) at 1.19 eV; (0/−1) at 1.32 eV; (−1/−2) at 1.76 eV; (−2/−3) at 1.89 eV. That puts (+3/+1) 2.04 eV, (+1/0) 0.99 eV, (0/−1) 0.86 eV, (−1/−2) 0.42 eV and (−2/−3) 0.29 eV below HSE06's conduction-band bottom.", "At a charge of +3, its 3 nearest Al (at first 2.47 Å away) move about 0.65 Å outwards, and its nearest In (at first 2.61 Å away) moves about 0.5 Å outwards. At a charge of +1, its 3 nearest Al (at first 2.47 Å away) move by up to 0.4 Å outwards and 0.1 Å inwards, and its nearest In (at first 2.61 Å away) moves about 0.7 Å inwards. At a charge of 0, with one unpaired electron and 38% of the atoms' spin on two Al, its 3 nearest Al (at first 2.47 Å away) move by under 0.05 Å on average, and its nearest In (at first 2.61 Å away) moves about 0.85 Å inwards. At a charge of −1, its 3 nearest Al (at first 2.47 Å away) move by 0.1 to 0.3 Å inwards, and its nearest In (at first 2.61 Å away) moves about 0.65 Å inwards. At a charge of −2, with one unpaired electron and 47% of the atoms' spin on two Al and one In, one In atom nearby moves 1.5 Å towards the site, and then has 3 Al at 2.76 to 2.96 Å and 3 As at 3.03 to 3.14 Å.", "The defect's own relaxation in DD-RSH-CAM gained 0.01 eV at +3, 0.01 eV at +2, 0.01 eV at +1, 0.01 eV at 0, 0.01 eV at −1, 0.01 eV at −2 and 0.01 eV at −3.", "At a charge of 0 the defect can capture a hole from the valence-band top, which frees 1.39 eV. The atoms then move, by 4.2 amu^½ Å in mass-weighted distance, and give 0.40 eV to phonons, so the emission peaks at 0.99 eV. Of that relaxation, 0.04 eV is the correction for the cell's size, mostly for the ions' polarisation beyond it. The motion and its forces are only those within the cell. By the forces that set off that motion, the phonons' mean energy is 22 meV, and so the Huang–Rhys factor is 18. That makes the band 0.22 eV wide at half its height in the cold, and 0.35 eV at 300 K. The two states' parabolas cross 0.62 eV up, which is the classical barrier to capture without light. Any error in DD-RSH-CAM's gap passes into these energies. Stiff modes rule the phonons' mean energy, so the Huang–Rhys factor is a lower bound. This hybrid's light wasn't checked against measurement.", "That near the conduction-band bottom, and at so high a charge, (−2/−3) may not lie in the gap at all, given the error of the correction for the cell's size.", "The charges 0 and −2 are stable by 0.07 eV at most, which is within this method's error, so they may not all be stable."]}, "run_times": {"this_property": ["Our DFT code, r²SCAN DFPT permittivity and Born charges with their ground state (8 atoms, 5×5×5 k-mesh, further k-points of its own for the field's response): 25 s on 4 vCPUs (AMD EPYC).", "Our DFT code, RPA@r²SCAN dielectric matrix at one q-point with its ground state (8 atoms, 4 k-points, 805 empty bands, 150 eV screening cutoff): 10 s on 16 vCPUs (Intel Xeon).", "Our DFT code, DD-RSH-CAM single point (8 atoms, 54 k-points): 27 s on 16 vCPUs (Intel Xeon).", "Our DFT code, r²SCAN single point (8 atoms, 54 k-points): 5 s on 4 vCPUs (AMD EPYC).", "Our DFT code, HSE06 single point (8 atoms, 54 k-points): 14 s on 16 vCPUs (AMD EPYC).", "Our DFT code, r²SCAN single point with band energies (8 atoms, 5×5×5 k-mesh, bands at 4 k-points): 5 s on 4 vCPUs (AMD EPYC).", "Our DFT code, r²SCAN DFPT Γ-point phonons, permittivity and Born charges with their ground state (8 atoms, 5×5×5 k-mesh, further k-points of its own for the field's response): 29 s on 16 vCPUs (AMD EPYC).", "pydefect, finite-size charge corrections, 37 runs: 2 to 3 s each on 4 vCPUs, summing to 75 s.", "Its runs, timed or not, include those on the perfect crystal, and the semilocal search for the defect's structures."]}}